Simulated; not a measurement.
{"formula": "Y2Rh3AuGe4", "space_group": "P-4m2", "property": "orbital make-up of the electronic states", "method": {"name": "r²SCAN, with Löwdin's projections of the states", "program": "our DFT code", "known_error": "In our tests on 61 crystals, our DFT code and VASP agreed within 0.05 eV on a centre and 1 point on a share nine times in ten, but another choice of orbitals often changes a share by 10 to 60% of itself, and typically moves a centre by 0.1 eV, or by 0.3 for an early metal's d and 0.7 for a metal's p."}, "notes": ["Our DFT code projects the states on free atoms' orbitals, made orthogonal by Löwdin's method, and our own script averages over energy, so counts and shares are approximate.", "A shell's centre is the mean energy of the middle 80% of its filled states, over all its element's atoms, and its marks are the means around their 10% and 90% points. Its count includes its share of the bonds, so a formally empty shell has one too.", "Energies are from the Fermi level, and states are counted down to −12 eV, or −17 for Y 4d, Ge 4s and Ge 4p. A shell may have gaps between its marks, so its centre is a mean and needn't be a level. Weight in a distant band can pull a mark far out, and the centre too.", "Densities of states are of both spins, and are converged to about 5%, except beside narrow peaks and in dips. Those at the Fermi level are averaged over about 0.1 eV, so beside a steep edge they take in its tail.", "The rest of the states lies in shells that aren't named, such as most elements' outer s, or in no orbital, as between the atoms. Most metals' empty p shells aren't projected on, so their neighbours' counts and shares take in part of that weight.", "The d shell of Y is wide enough to take in part of the neighbours' states, so its weight in the filled states and at the Fermi level can be too high.", "These states are calculated without spin–orbit coupling, which would split Au 5d."], "caution": "The crystal's structure or ground state is in some doubt; see the notes after the results.", "structure": {"cell": {"a": 4.214, "c": 10.161}, "sites": [["Y", "2g", 0, 0.5, 0.26], ["Rh", "1a", 0, 0, 0], ["Rh", "2g", 0, 0.5, 0.6233], ["Au", "1b", 0.5, 0.5, 0], ["Ge", "1c", 0.5, 0.5, 0.5], ["Ge", "1d", 0, 0, 0.5], ["Ge", "2g", 0, 0.5, 0.8573]], "relaxed_in": "r²SCAN", "starting_structure": "a calculated one from the Alexandria database"}, "values": {"filled_shells": {"Y 4d": {"electrons_per_atom": 2.0, "centre_eV": -2.54, "lower_mark_eV": -8.0, "upper_mark_eV": -0.3}, "Rh 4d": {"electrons_per_atom": 8.4, "centre_eV": -2.83, "lower_mark_eV": -5.1, "upper_mark_eV": -1.1}, "Au 5d": {"electrons_per_atom": 9.5, "centre_eV": -5.59, "lower_mark_eV": -6.6, "upper_mark_eV": -3.4}, "Ge 4s": {"electrons_per_atom": 1.4, "centre_eV": -9.38, "lower_mark_eV": -10.9, "upper_mark_eV": -4.2}, "Ge 4p": {"electrons_per_atom": 2.9, "centre_eV": -3.67, "lower_mark_eV": -6.6, "upper_mark_eV": -0.7}}, "states_at_the_fermi_level_per_eV_per_atom": 0.52, "mean_states_per_eV_per_atom_in_ranges_from_the_fermi_level": {"−1.5 to 0 eV": 0.58, "−0.3 to 0 eV": 0.58, "0 to 0.3 eV": 0.49, "0 to 1.5 eV": 0.38}, "shares_at_the_fermi_level_percent": {"Rh 4d": 36, "Ge 4p": 27, "Y 4d": 24, "Au 5d": 5, "Ge 4s": 2, "the rest": 6}, "states_at_the_fermi_level_per_eV_per_atom_of_its_element": {"Y 4d": 0.63, "Rh 4d": 0.63, "Au 5d": 0.25, "Ge 4s": 0.024, "Ge 4p": 0.36}}, "ground_state": {"method": "r²SCAN", "program": "our DFT code", "energy_above_hull_meV_per_atom": 82, "magnetic_order": "ferromagnetic", "kind_of_order_is_decided_in_this_method": false}, "notes_on_the_results": {"notes": ["Within 1.5 eV of the Fermi level the density of states, per eV and atom and averaged over about 0.1 eV, is highest (0.67) at −0.35 eV. Within 1.5 eV of the Fermi level it is lowest (0.27) at +0.95 eV.", "The remaining notes are on the crystal's structure and ground state.", "DFT often gives a metal weak moments that the real one lacks, so this one's may not be real."]}, "run_times": {"this_property": ["Our DFT code, r²SCAN single point with density of states (10 atoms, 324 k-points, 1,792-point k-mesh for the density of states, spin-polarised): 88 s on 16 vCPUs (Intel Xeon)."]}}